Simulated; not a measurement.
{"formula": "Ba6RhPdIn", "space_group": "P312", "property": "orbital make-up of the electronic states", "method": {"name": "r²SCAN, with Löwdin's projections of the states", "program": "our DFT code", "known_error": "In our tests on 61 crystals, our DFT code and VASP agreed within 0.05 eV on a centre and 1 point on a share nine times in ten, but another choice of orbitals often changes a share by 10 to 60% of itself, and typically moves a centre by 0.1 eV, or by 0.3 for an early metal's d and 0.7 for a metal's p."}, "notes": ["Our DFT code projects the states on free atoms' orbitals, made orthogonal by Löwdin's method, and our own script averages over energy, so counts and shares are approximate.", "A shell's centre is the mean energy of the middle 80% of its filled states, over all its element's atoms, and its marks are the means around their 10% and 90% points. Its count includes its share of the bonds, so a formally empty shell has one too.", "Energies are from the Fermi level, and states are counted down to −12 eV, or −17 for Ba 5p, In 5s and In 5p. A shell may have gaps between its marks, so its centre is a mean and needn't be a level. Weight in a distant band can pull a mark far out, and the centre too.", "Densities of states are of both spins, and are converged to about 5%, except beside narrow peaks and in dips. Those at the Fermi level are averaged over about 0.1 eV, so beside a steep edge they take in its tail.", "The rest of the states lies in shells that aren't named, such as most elements' outer s, or in no orbital, as between the atoms. Most metals' empty p shells aren't projected on, so their neighbours' counts and shares take in part of that weight.", "The empty d shell of Ba is projected on for the shares, and not for the counts.", "The d shell of Ba is wide enough to take in part of the neighbours' states, so its weight at the Fermi level can be too high.", "These states are calculated without spin–orbit coupling, which would split Ba 5p and In 5p."], "structure": {"cell": {"a": 8.063, "c": 7.736}, "sites": [["Ba", "6l", 0.0212, 0.3231, 0.7729], ["Rh", "1a", 0, 0, 0], ["Pd", "1c", "1/3", "2/3", 0], ["In", "1f", "2/3", "1/3", 0.5]], "relaxed_in": "r²SCAN", "starting_structure": "a calculated one from the Alexandria database"}, "values": {"filled_shells": {"Ba 5p": {"electrons_per_atom": 6.0, "centre_eV": -14.3, "lower_mark_eV": -14.5, "upper_mark_eV": -14.1}, "Rh 4d": {"electrons_per_atom": 9.1, "centre_eV": -1.81, "lower_mark_eV": -1.9, "upper_mark_eV": -1.6}, "Pd 4d": {"electrons_per_atom": 9.7, "centre_eV": -2.93, "lower_mark_eV": -3.0, "upper_mark_eV": -2.9}, "In 5s": {"electrons_per_atom": 1.8, "centre_eV": -5.07, "lower_mark_eV": -5.1, "upper_mark_eV": -3.2}, "In 5p": {"electrons_per_atom": 3.1, "centre_eV": -0.79, "lower_mark_eV": -3.1, "upper_mark_eV": -0.3}}, "states_at_the_fermi_level_per_eV_per_atom": 0.46, "mean_states_per_eV_per_atom_in_ranges_from_the_fermi_level": {"−1.5 to 0 eV": 0.63, "−0.3 to 0 eV": 0.57, "0 to 0.3 eV": 0.65, "0 to 1.5 eV": 1.21}, "shares_at_the_fermi_level_percent": {"Ba 5d": 63, "In 5p": 15, "Rh 4d": 1, "In 5s": 1, "Pd 4d": 1, "the rest": 19}, "states_at_the_fermi_level_per_eV_per_atom_of_its_element": {"Ba 5d": 0.43, "Rh 4d": 0.054, "Pd 4d": 0.022, "In 5s": 0.039, "In 5p": 0.6}}, "ground_state": {"method": "r²SCAN", "program": "our DFT code", "energy_above_hull_meV_per_atom": 58, "magnetic_order": "none"}, "notes_on_the_results": {"notes": ["Within 1.5 eV of the Fermi level the density of states, per eV and atom and averaged over about 0.1 eV, is highest (1.90) at +0.70 eV. Within 1.5 eV of the Fermi level it is lowest (0.13) at −1.30 eV."]}, "run_times": {"this_property": ["Our DFT code, r²SCAN single point with density of states, 2 runs (9 atoms, 5×5×5 k-mesh, 900-point k-mesh for the density of states): 38 to 43 s each on 16 vCPUs (AMD EPYC).", "Of these, the runs added for the analysis of the shells (methods run: r²SCAN) used 11 vCPU-minutes.", "Of these, the runs added for the analysis of the Fermi level (methods run: r²SCAN) used 10 vCPU-minutes.", "A calculation may also rest on runs that weren't added for it."]}}